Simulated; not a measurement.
{"formula": "CaVSi2O6", "space_group": "C2/c", "property": "dielectric response", "method": {"name": "r²SCAN+U (U = 1 eV on V) finite displacements for the vibrations and the Born charges, by forces and Berry phases, and HSE06 perturbation theory for the electronic permittivity, at 0 K, in its magnetic order", "program": "dft", "known_error": "In our tests of this method on magnetic insulators in which HSE06 gave a value, most of them with a U, the electronic permittivity was typically 5% from the measured one (12 crystals, whose mean errors reached 10%), and the static one typically 7% (15, many measured at room temperature, whose mean errors reached 21%)."}, "notes": ["Perturbation theory here doesn't take r²SCAN with spin, so the electronic permittivity is HSE06's, on the same structure.", "The indices and the reflectance, at normal incidence, hold well below the gap and above the vibrations, and the polarisability is by Clausius and Mossotti's relation. A single permittivity is a mean over directions, and the single index and the reflectance follow from the mean electronic permittivity. The principal indices are listed lowest first, and the birefringence is their spread.", "Tensors have x along a and y in the plane of a and b, and a Born tensor is that of the atom at its site's listed position, with a row for each direction of the field. An element's sites are numbered in the structure's order.", "The listed frequencies are harmonic, at Γ and transverse, with each degenerate set given once. Stability away from Γ wasn't calculated.", "The remaining notes are on the crystal's structure and ground state.", "In our tests on oxides, the gap in r²SCAN with a U missed measured ones by 0.5 eV on average, and was about as often too wide as too narrow.", "r²SCAN+U can choose the wrong magnetic order, or give one to a crystal that really has none."], "structure": {"cell": {"a": 9.926, "b": 9.01, "c": 5.236, "beta": 104.89}, "sites": [["Ca", "4e", 0, 0.2005, 0.25], ["V", "4e", 0, 0.5881, 0.25], ["Si", "8f", 0.2109, 0.0933, 0.7666], ["O", "8f", 0.1218, 0.4082, 0.1519], ["O", "8f", 0.1364, 0.2472, 0.6746], ["O", "8f", 0.1496, 0.02, 0.0068]], "relaxed_in": "r²SCAN+U (U = 1 eV on V)", "starting_structure": "a calculated one from the Materials Project"}, "values": {"static_permittivity": 7.91, "electronic_permittivity": 3.07, "ionic_permittivity": 4.84, "refractive_index": 1.75, "principal_refractive_indices": [1.731, 1.751, 1.775], "birefringence": 0.044, "reflectance_below_the_gap": 0.075, "electronic_polarisability_Å3_per_formula_unit": 11.0, "static_permittivity_tensor": [[9.04, 0, -0.81], [0, 7.16, 0], [-0.81, 0, 7.55]], "electronic_permittivity_tensor": [[3.0, 0, 0.03], [0, 3.07, 0], [0.03, 0, 3.14]], "born_charges_e": [{"site": "Ca", "mean": 2.52, "tensor": [[2.33, 0, 0.11], [0, 2.53, 0], [0.1, 0, 2.7]]}, {"site": "V", "mean": 1.91, "tensor": [[1.97, 0, 0.12], [0, 1.98, 0], [0.07, 0, 1.79]]}, {"site": "Si", "mean": 3.32, "tensor": [[3.3, -0.31, 0.08], [-0.09, 3.23, -0.19], [0.11, -0.09, 3.42]]}, {"site": "O1", "mean": -1.78, "tensor": [[-2.16, 0.2, -0.24], [0.17, -1.51, -0.02], [-0.29, -0.04, -1.68]]}, {"site": "O2", "mean": -1.83, "tensor": [[-1.7, 0.6, -0.2], [0.6, -2.13, 0.18], [-0.13, 0.03, -1.66]]}, {"site": "O3", "mean": -1.92, "tensor": [[-1.59, -0.19, 0.25], [-0.15, -1.85, 0.59], [0.23, 0.66, -2.33]]}], "infrared_active_frequencies_cm-1": [122, 152, 190, 206, 244, 253, 288, 308, 310, 334, 358, 379, 404, 419, 458, 473, 488, 505, 507, 622, 676, 868, 917, 960, 965, 1047, 1053], "permittivity_that_each_adds": [1.12, 0.09, 0.03, 0.63, 0.11, 0.09, 0.34, 0.01, 0.25, 0.05, 0.01, 0.26, 0.05, 0.0, 0.66, 0.19, 0.15, 0.03, 0.03, 0.07, 0.01, 0.21, 0.04, 0.15, 0.07, 0.1, 0.1], "other_optical_frequencies_cm-1": [107, 125, 145, 164, 167, 197, 203, 240, 243, 283, 310, 326, 334, 353, 373, 376, 396, 446, 495, 500, 520, 549, 656, 707, 869, 908, 975, 1008, 1032, 1033], "highest_polar_longitudinal_frequency_cm-1": 1138}, "ground_state": {"method": "r²SCAN+U", "program": "dft", "energy_above_hull_meV_per_atom": 0, "magnetic_order": "antiferromagnetic"}, "notes_on_the_results": {"notes": ["Of the 4.84 that the ions add to the mean permittivity, 1.12 comes from the vibration at 122 cm⁻¹ (kinetic energy 49% Ca, 33% O and 15% V), 0.66 from that at 458 cm⁻¹ (69% O and 22% Si) and 0.63 from that at 206 cm⁻¹ (72% Ca and 18% O). The polar vibrations' mean frequency, weighted by what each adds and taken over inverse squares, is 208 cm⁻¹.", "The lowest optical vibration's kinetic energy is 64% Ca, 17% O and 12% Si, and the highest one's 58% O and 42% Si.", "The structure's symmetry forbids piezoelectricity.", "For comparison, the crystal was relaxed again and calculated wholly in PBEsol, with a U of 2.4 eV on V. Its volume there is 0.5% smaller. Its gap on the k-mesh is then 2.14 eV. That gives a mean electronic permittivity of 3.45 and a static one of 8.63, with the lowest vibration at 105 cm⁻¹. That relaxation, and any run in PBEsol with phonons or Berry phases, count in this record's times, but not in its values."]}, "run_times": {"this_property": ["r²SCAN+U finite-difference Γ-point phonons with their ground state (20 atoms, 75 k-points, spin-polarised): 10 min on 16 vCPUs (AMD EPYC).", "r²SCAN+U single point with Berry-phase polarisation, 31 runs (20 atoms, 150 k-points, spin-polarised): 21 to 40 s each on 16 vCPUs (AMD EPYC), summing to 17 min.", "HSE06 single point (20 atoms, 24 k-points, spin-polarised): 40 s on 16 vCPUs (AMD EPYC).", "HSE06 DFPT permittivity and Born charges with their ground state (20 atoms, 24 k-points, further k-points of its own for the field's response, spin-polarised): 3.1 min on 32 vCPUs (AMD EPYC).", "PBEsol+U single point (20 atoms, 48 k-points, spin-polarised): 26 s on 4 vCPUs (AMD EPYC).", "PBEsol+U single point (20 atoms, 180 k-points, spin-polarised): 21 s on 16 vCPUs (AMD EPYC).", "PBEsol+U relaxation (20 atoms, 48 k-points, spin-polarised, 6 steps): 14 s on 16 vCPUs (AMD EPYC).", "PBEsol+U single point with band energies, 2 runs (20 atoms, 180 k-points, spin-polarised): 25 s (bands at 20 k-points) and 32 s (bands at 97 k-points) on 16 vCPUs (AMD EPYC).", "PBEsol+U DFPT Γ-point phonons, permittivity and Born charges with their ground state (20 atoms, 75 k-points, further k-points of its own for the field's response, spin-polarised): 2.2 min on 16 vCPUs (AMD EPYC).", "Together these used 10 vCPU-hours."]}}